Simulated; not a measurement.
{"formula": "Pd15AuSn4", "space_group": "P4/mmm", "property": "Mössbauer parameters", "of": {"nucleus": "197Au"}, "method": {"name": "r²SCAN", "program": "dft", "known_error": "Those of linear gold(I) were 11 to 38% too small, and those of square-planar gold(III) up to 1.9 mm/s off, most of all where the measured one is near zero."}, "notes": ["Spin–orbit coupling is left out, which can move the gradients at and beside Au and Sn. In our tests it moved some heavy elements' by next to nothing, and Bi's in Bi₂Se₃ by over half."], "structure": {"cell": {"a": 4.002, "c": 19.884}, "sites": [["Pd", "1a", 0, 0, 0], ["Pd", "2e", 0, 0.5, 0.5], ["Pd", "2g", 0, 0, 0.2001], ["Pd", "2g", 0, 0, 0.3996], ["Pd", "4i", 0, 0.5, 0.1003], ["Pd", "4i", 0, 0.5, 0.299], ["Au", "1c", 0.5, 0.5, 0], ["Sn", "2h", 0.5, 0.5, 0.1967], ["Sn", "2h", 0.5, 0.5, 0.3992]], "relaxed_in": "r²SCAN", "starting_structure": "a calculated one from the Alexandria database"}, "values": {"sites": {"Au": {"isomer_shift_mm_per_s": null, "quadrupole_splitting_mm_per_s": 0.25, "Vzz_1e21_V_per_m2": 2.36, "asymmetry": 0, "Vzz_axis": "along c"}}}, "ground_state": {"method": "r²SCAN", "program": "dft", "energy_above_hull_meV_per_atom": 18, "magnetic_order": "none"}, "notes_on_the_results": {"notes": ["The parameters are for atoms at rest. Velocities are for the γ ray of 77.3 keV. The splitting has the sign of eQVzz, for the ground level's tabulated quadrupole moment Q of +547 mb (Stone, IAEA, INDC(NDS)-0833, 2021).", "At Au the isomer shift comes out as +1.36 mm/s.", "By Löwdin's projections in the DFT code, Au's d orbitals hold 9.69 electrons, and dxy + dx²−y² − (dxz + dyz)/2 − dz² is 0.00, with z along the axis of Vzz. These counts move charge from anions to cations, so they compare only between sites with like neighbours, and to about 0.03 electron. A positive imbalance makes Vzz more positive, but uneven p orbitals, which aren't counted, often outweigh it.", "The isomer shift is against a source in Pt, from the density at the nucleus by a straight line that is fitted to the measured shifts of 12 sites. It misses those by nearly a fifth of their range, so the shift isn't given as a value."]}, "run_times": {"this_property": ["r²SCAN single point with electric field gradients (20 atoms, 576 k-points): 2.4 min on 4 vCPUs (Intel Xeon).", "r²SCAN single point with electric field gradients on a coarser k-mesh as a check (20 atoms, 288 k-points): 2.5 min on 4 vCPUs (Intel Xeon).", "r²SCAN single point (20 atoms, 676 k-points): 58 s on 16 vCPUs (Intel Xeon).", "Together these used 35 vCPU-minutes."]}}